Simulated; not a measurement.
{"formula": "Ca4AgGa", "space_group": "P4/mmm", "property": "optical response and colour of a metal", "method": {"name": "r²SCAN", "program": "dft", "known_error": "In our tests on 21 metals, its reflectance near 633 nm missed the measured one by 4 percentage points in the median, but by 19 to 28 in copper, TiN and AuAl₂, and in an earlier test by 38 in VN."}, "notes": ["The spectrum is that of independent particles, without local fields or spin–orbit coupling. The free electrons' damping isn't calculated, but taken as 0.1 eV. The transitions between bands are smeared by 0.1 eV, and their lifetimes, which would smooth peaks and dips, are left out.", "A reflectance is a flat surface's at normal incidence, and the colour is that of its mirror reflection in daylight. They and ε are means over polarisations. The film is free-standing and has that mean ε, and the sunlight is AM1.5G. The sphere is far smaller than the wavelength, and a value for a range is a mean over photon energy.", "The lowest plasmon is taken as the first energy at which ε₁ rises through zero with an ε₂ under 2, or under 5 if that zero is sharp. The strongest peak of energy loss can lie far higher. Over 8 eV ε₁ often grazes zero, so the plasmon can be many eV wide, and another zero could have counted. Its energy hasn't been tested against measurement."], "values": {"unscreened_plasma_energy_of_free_electrons_eV": 4.28, "polarisation_of_plasmon_and_onset": "none, as they are those of the mean ε", "lowest_plasmon_eV": 10.14, "interband_onset_eV": null, "reflectance_percent": {"450 nm": 53, "550 nm": 69, "633 nm": 74, "650 nm": 76}, "permittivity_at_633_nm": {"ε1": -9.2, "ε2": 5.4}, "interband_ε2": {"0.5 eV": 61, "0.75 eV": 24, "1 eV": 23, "1.25 eV": 21, "1.5 eV": 13, "2 eV": 5.2, "3 eV": 2.7, "5 eV": 3.4}, "plasmonic_quality_−ε1/ε2_at_633_nm": 1.7, "colour_CIELAB": {"L*": 86, "a*": -2, "b*": 13, "C*": 13}, "sunlight_absorbed_by_an_opaque_piece_percent": 29, "daylight_through_a_10_nm_film_percent": 56, "width_of_hyperbolic_range_eV": 0.0, "absorption_of_a_small_sphere_in_water_um2_per_um3": {"400 to 700 nm": 56, "700 to 1350 nm": 5.0}, "mean_interband_ε2_from_800_to_2500_nm": 25}, "structure": {"cell": {"a": 3.686, "c": 13.485}, "sites": [["Ca", "2g", 0, 0, 0.3679], ["Ca", "2h", 0.5, 0.5, 0.1347], ["Ag", "1a", 0, 0, 0], ["Ga", "1d", 0.5, 0.5, 0.5]], "relaxed_in": "r²SCAN", "starting_structure": "a calculated one from the Alexandria database"}, "ground_state": {"method": "r²SCAN", "program": "dft", "energy_above_hull_meV_per_atom": 52, "magnetic_order": "none"}, "notes_on_the_results": {"notes": ["The free electrons' plasma energy is 4.28 eV (4.2 across c and 4.3 along c). With the transitions between bands, the lowest plasmon lies at 10.14 eV, where the mean ε₁ rises through zero and ε₂, with the free electrons' part, is 0.32.", "Up to 8 eV, the mean ε₂ of the transitions between bands has a local peak of 3.9 at 3.5 eV. It is already over 1 at 0.3 eV, the lowest energy that is looked at, so no onset is given. A clear window, in which it stays under 1 just above the plasmon, is looked for only where the plasmon lies under 5 eV.", "At 633 nm, depending on the polarisation, it reflects 73% across c and 76% along c, a contrast of 3 points.", "Between 0.5 and 5 eV, a small sphere of it in water absorbs with its most prominent peak at 2.66 eV, where its cross-section for each volume is 95 μm² per μm³ and ε is −2.8 + 2.1i for the polarisation that absorbs most. The sphere's plasmon needs ε₁ near −3.5 and a small ε₂.", "From 4.70 eV to 5.40 eV, ε₁ is negative for one polarisation and positive for another, and that is the widest of several such stretches. But to count as hyperbolic it has to be larger in size than ε₂ in both, and no such range is 0.05 eV wide. Within that stretch it comes nearest at 5.00 eV, where ε is −1.2 + 3.5i across c and 1.1 + 3.3i along c."]}, "run_times": {"this_property": ["r²SCAN single point with independent-particle optics (6 atoms, 324 k-points, 162-point k-mesh for the optics, 108 bands, k·p interpolation between the k-points): 57 s on 4 vCPUs (AMD EPYC)."]}}